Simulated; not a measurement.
{"formula": "CuGaTe2", "space_group": "I-42d", "property": "point defect", "of": {"defect": "Ga on Te's site"}, "method": {"name": "HSE06 supercell at one k-point, with the atoms held where r²SCAN+rVV10 left them after a search in PBEsol, and corrected for its size", "program": "VASP 6.6.1, with our DFT code for the band gap and the permittivities, and pydefect 0.10.1 for the correction", "known_error": "This sort of defect wasn't checked systematically, but donors' levels deeper than 0.1 eV were 0.3 eV from measured ones on average, and anion vacancies' 0.5 eV."}, "notes": ["Charges from +1 to −3 were calculated, in a supercell of 48 atoms whose images lie 11.2 Å apart. There, at one mean-value k-point, away from Γ, VASP relaxed 16 defect structures with PBEsol, and then, with r²SCAN+rVV10, the best at each charge that the defect held. A relaxation stops, often at its first step in the second functional, once it is predicted to gain under 4 meV more in the first or 8 meV in the second, and that gain is counted. One that runs out of steps may have up to 50 meV left. The size correction (after Kumagai and Oba) uses a static permittivity of 13.0 to 13.7 by axis.", "Only the nearest neighbours are listed, so longer bonds may be left out.", "The remaining notes are on the crystal's structure and ground state.", "r²SCAN+rVV10 puts Cu's and Ag's filled d levels too high, so such a compound's gap is typically 0.6 to 1.1 eV too narrow, and can close.", "With spin–orbit coupling a gap in r²SCAN+rVV10 is usually too narrow, so it needn't be nearer the real one than the gap without."], "caution": "Some of these results are doubtful; see the notes after them.", "values": {"host_band_gap_eV": 1.39, "stable_charges": [0, -1, -2], "further_charges_may_be_stable": true, "transition_levels": [{"charges": "0/-1", "above_valence_band_eV": null, "below_conduction_band_eV": null}, {"charges": "-1/-2", "above_valence_band_eV": 1.28, "below_conduction_band_eV": 0.11}]}, "structure": {"cell": {"a": 5.998, "c": 11.964}, "sites": [["Cu", "4a", 0, 0, 0], ["Ga", "4b", 0, 0, 0.5], ["Te", "8d", 0.2383, 0.25, 0.125]], "relaxed_in": "r²SCAN+rVV10", "starting_structure": "a calculated one from the Materials Project"}, "ground_state": {"method": "r²SCAN+rVV10", "program": "our DFT code", "energy_above_hull_meV_per_atom": 0, "magnetic_order": "none"}, "notes_on_the_results": {"notes": ["VASP then ran HSE06 on five of the defect's structures and on the perfect cell, with the atoms held. Those are the states that were stable in r²SCAN or might become so, and the hybrid hasn't tested any other charge. The valence-band top is the perfect cell's highest level, moved by r²SCAN's step from its k-point to the true top, and the gap of 1.4 eV is HSE06's by our DFT code. These values leave out spin–orbit coupling, which narrows the ground state's gap by 0.19 eV.", "A carrier is widely spread in the hybrid. In so small a cell its exchange with itself and the size correction then make its level too deep, so that isn't settled. In our tests such acceptors came out 0.15 to 0.35 eV deeper than measured.", "A charge of +1 isn't counted, since its last carriers are probably the band's own, which only so small a cell holds near the defect.", "As the Fermi level rises through the gap, the defect's charge seems to go from +1 to 0, then −1, then −2. (+1/0) isn't settled, and came out 0.21 eV above the valence-band top and 1.18 eV below the conduction-band bottom. (0/−1) isn't settled, and came out 0.58 eV above the valence-band top and 0.82 eV below the conduction-band bottom. (−1/−2) lies 1.28 eV above the valence-band top and 0.11 eV below the conduction-band bottom.", "Counting from the valence-band top, the study from r²SCAN+rVV10's energies, in the same gap, has (0/−1) shallow, about 0.026 eV from the valence-band top by a hydrogen-like model; (−1/−2) at 1.19 eV.", "At a charge of −2, with one unpaired electron and 45% of the atoms' spin on one Ga and one Cu, it has 2 Cu at 2.36 to 2.42 Å and 2 Ga at 2.47 Å, where Te had 2 Cu at 2.55 Å and 2 Ga at 2.64 Å, and lies 0.4 Å off the site. At a charge of −1, it has 2 Cu at 2.34 to 2.62 Å and 2 Ga at 2.49 Å, where Te had 2 Cu at 2.55 Å and 2 Ga at 2.64 Å, and lies 0.4 Å off the site. At a charge of 0, with one unpaired electron and 34% of the atoms' spin on one Ga and one Cu, it has 2 Cu at 2.44 to 2.55 Å and 2 Ga at 2.50 Å, where Te had 2 Cu at 2.55 Å and 2 Ga at 2.64 Å. At a charge of +1, it has 2 Ga at 2.49 to 2.56 Å and 2 Cu at 2.51 to 2.56 Å, where Te had 2 Cu at 2.55 Å and 2 Ga at 2.64 Å.", "At a charge of +1 a carrier has a wide orbital, which in so small a cell gains up to 0.10 eV too much by exchange with itself, so it may be bound that much less.", "That near the conduction-band bottom, and at so high a charge, (−1/−2) may not lie in the gap at all, given the error of the correction for the cell's size.", "The remaining notes are on the crystal's structure and ground state.", "Learned potentials relaxed some other structures of this formula and put them higher, and DFT didn't calculate them, so one may still be lower."]}, "run_times": {"this_property": ["Our DFT code, r²SCAN single point, 2 runs (8 atoms): 7 s (75 k-points) and 12 s (200 k-points) on 4 vCPUs (AMD EPYC).", "Our DFT code, r²SCAN single point with band energies, 3 runs (8 atoms): from 9 s (147 k-points, bands at 3 k-points) to 21 s (147 k-points, bands at 70 k-points) on 4 vCPUs (AMD EPYC), summing to 39 s.", "Our DFT code, HSE06 single point with band energies (8 atoms, 75 k-points, bands at 2 k-points): 49 s on 16 vCPUs (AMD EPYC).", "Our DFT code, r²SCAN DFPT Γ-point phonons, permittivity and Born charges with their ground state (8 atoms, 147 k-points, further k-points of its own for the field's response): 54 s on 16 vCPUs (AMD EPYC).", "pydefect, finite-size charge corrections, 20 runs: 2 to 3 s each on 4 vCPUs, summing to 51 s.", "Its runs, timed or not, include those on the perfect crystal, and the semilocal search for the defect's structures."]}}